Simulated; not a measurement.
{"formula": "Y3Sc2Al3", "space_group": "Immm", "property": "electric field gradients and quadrupole couplings", "method": {"name": "r²SCAN", "program": "dft", "known_error": "In our tests on 74 crystals, 83 quadrupole couplings of various elements lay typically 10% from the measured ones, and within 25% four times in five, though small ones can be far off."}, "notes": ["The gradients are for atoms at rest. Vzz is the tensor's principal value of largest size. A coupling is the size of eQVzz/h, for the isotope's tabulated quadrupole moment Q (Stone, IAEA, INDC(NDS)-0833, 2021). A site's number counts its element's sites in the structure's order."], "caution": "Some of these results are doubtful; see the notes after them.", "structure": {"cell": {"a": 3.564, "b": 5.122, "c": 20.924}, "sites": [["Y", "2a", 0, 0, 0], ["Y", "4j", 0.5, 0, 0.3772], ["Sc", "4i", 0, 0, 0.2349], ["Al", "2c", 0.5, 0.5, 0], ["Al", "4j", 0.5, 0, 0.1253]], "relaxed_in": "r²SCAN", "starting_structure": "a calculated one from the Alexandria database"}, "values": {"sites": {"Y1": {"Vzz_1e21_V_per_m2": 0.49, "asymmetry": 0.28}, "Y2": {"Vzz_1e21_V_per_m2": 2.47, "asymmetry": 0.9}, "Sc": {"Vzz_1e21_V_per_m2": -1.58, "asymmetry": 0.84, "isotope": "45Sc", "quadrupole_coupling_size_MHz": 8.41, "highest_NQR_line_MHz": 1.66}, "Al1": {"Vzz_1e21_V_per_m2": 0.54, "asymmetry": 0.44, "Vzz_axis": "along a", "isotope": "27Al", "quadrupole_coupling_size_MHz": 1.93, "highest_NQR_line_MHz": 0.56}, "Al2": {"Vzz_1e21_V_per_m2": -0.55, "asymmetry": 0.22, "Vzz_axis": "along b", "isotope": "27Al", "quadrupole_coupling_size_MHz": 1.94, "highest_NQR_line_MHz": 0.577}}}, "ground_state": {"method": "r²SCAN", "program": "dft", "energy_above_hull_meV_per_atom": 39, "magnetic_order": "none"}, "notes_on_the_results": {"notes": ["By Löwdin's projections, Al1's p orbital along the axis of Vzz holds 0.76 electrons, and the two across it 0.80 each on average; Al2's p orbital along the axis of Vzz holds 0.88 electrons, and the two across it 0.82 each on average. These counts move charge from anions to cations, so they compare only between sites with like neighbours, and to about 0.03 electron. In our tests an imbalance of under 0.2 electron followed the gradient poorly.", "At Y1, Y2 and Sc, a coarser mesh of k-points may change the gradient by up to a quarter, or by 0.04 × 10²¹ V/m² where it is small.", "Where the asymmetry is near 1, Vzz's sign and axis say little."]}, "run_times": {"this_property": ["r²SCAN single point with electric field gradients, 2 runs (8 atoms): 8 s (1,200 k-points) and 14 s (2,160 k-points) on 16 vCPUs (AMD EPYC).", "r²SCAN single point (8 atoms, 512 k-points): 28 s on 4 vCPUs (AMD EPYC).", "Together these used 7.7 vCPU-minutes."]}}